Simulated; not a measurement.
{"formula": "K4Na2SbAs", "space_group": "P-6m2", "property": "refractive index and optical absorption", "method": {"name": "r²SCAN+rVV10 by independent particles, moved to HSE06's gap, without excitons, local fields, phonons or spin–orbit coupling", "program": "dft", "known_error": "In our tests on 54 crystals with direct gaps over 1.2 eV, it missed the refractive index measured below the gap by 3% on average, while Abbe numbers were about a quarter too high, and absorption near the edge was often only half the measured."}, "notes": ["If p, d or f levels of Sb form a band edge, spin–orbit coupling mixes them, which can brighten a weak or forbidden transition, though not one that parity forbids, and can shrink the spread between polarisations.", "The remaining notes are on the crystal's structure and ground state.", "Without spin–orbit coupling, a narrow gap in r²SCAN+rVV10 of a compound of Sb, Te, Hg or Tl can be too wide as well as too narrow.", "With spin–orbit coupling a gap in r²SCAN+rVV10 is usually too narrow, so it needn't be nearer the real one than the gap without."], "caution": "Some of these results are doubtful; see the notes after them.", "structure": {"cell": {"a": 5.449, "c": 10.658}, "sites": [["K", "2g", 0, 0, 0.3415], ["K", "2h", "1/3", "2/3", 0.1716], ["Na", "1e", "2/3", "1/3", 0], ["Na", "1f", "2/3", "1/3", 0.5], ["Sb", "1a", 0, 0, 0], ["As", "1d", "1/3", "2/3", 0.5]], "relaxed_in": "r²SCAN+rVV10", "starting_structure": "a calculated one from the Open Quantum Materials Database"}, "values": {"refractive_index_at_long_wavelengths": 2.55, "electronic_permittivity": 6.51, "refractive_index_at_589_nm": 3.27, "birefringence_at_long_wavelengths": 0.05, "birefringence_at_589_nm": 0.002, "abbe_number": null, "onset_of_direct_absorption_at_1_per_μm_eV": 1.05, "onset_above_band_gap_eV": 0.24, "onset_of_direct_absorption_at_10_per_μm_eV": 2.07, "direct_absorption_at_589_nm_per_μm": 12, "efficiency_of_an_ideal_solar_cell_0.5_μm_thick_by_direct_absorption_percent": 22.1}, "ground_state": {"method": "r²SCAN+rVV10", "program": "dft", "energy_above_hull_meV_per_atom": 7, "magnetic_order": "none"}, "notes_on_the_results": {"notes": ["Every transition is moved up by 0.14 eV, which makes the least direct gap 0.81 eV, as in HSE06. That is also its band gap.", "The transition across r²SCAN+rVV10's least direct gap, at Γ, is weak: its Kane energy 2|p|²/m is 0.23 eV, as a mean over polarisations (0.34 across c and 0.00 along c). That is summed over the 2 transitions within about 0.03 eV of the lowest. The first transition at that point whose mean Kane energy is 1 eV or more lies 0.21 eV higher.", "Some polarisation reaches 1 per μm at 1.03 eV, and at 1.24 eV all of them do, a spread of 0.21 eV. By axis, it is first reached at 1.03 eV across c and 1.24 eV along c.", "Up to 8 eV, the mean ε₂, smoothed by 0.1 eV, has peaks of 9.6 at 2.5 eV, 9.1 at 3.9 eV and 1.6 at 7.7 eV.", "Light of 589 nm lies above the direct gap, so the index there is the real part of a complex one, which we haven't tested and which can change fast with the wavelength. The mean index doesn't rise from 656 nm to 486, where it is 2.96 and 2.74, so it has no Abbe number.", "Sunlight (AM1.5G) offers 54.0 mA/cm² above the band gap of 0.81 eV, of which a film 500 nm thick on a mirror, with no reflection at its front, absorbs 46.1. With only the radiative loss of a perfect absorber with that gap, a film's efficiency would be 22.1%.", "Spin–orbit coupling, which is left out, narrows the least direct gap by 0.17 eV, and may move the onsets by as much.", "The onsets share the error of HSE06's gap. In our tests on 27 semiconductors to which it gave under 1 eV, HSE06 missed the measured gap by 0.2 eV on average."]}, "run_times": {"this_property": ["HSE06 single point with band energies (8 atoms, 75 k-points, bands at 6 k-points): 26 s on 16 vCPUs (AMD EPYC).", "r²SCAN+rVV10 single point with independent-particle optics (8 atoms, 196 k-points, 90 bands, k·p interpolation between the k-points): 64 s on 4 vCPUs (Intel Xeon).", "r²SCAN+rVV10 single point with independent-particle optics (8 atoms, 196 k-points, 1 k-point for the optics, 14 empty bands): 32 s on 4 vCPUs (Intel Xeon).", "Together these used 13 vCPU-minutes."]}}